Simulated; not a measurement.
{"formula": "BaSrTi2O6", "space_group": "P4/mmm", "property": "electric field gradients and quadrupole couplings", "method": {"name": "r²SCAN", "program": "dft", "known_error": "In our tests on 74 crystals, 83 quadrupole couplings of various elements lay typically 10% from the measured ones, and within 25% four times in five, though small ones can be far off."}, "notes": ["The gradients are for atoms at rest. Vzz is the tensor's principal value of largest size. A coupling is the size of eQVzz/h, for the isotope's tabulated quadrupole moment Q (Stone, IAEA, INDC(NDS)-0833, 2021). A site's number counts its element's sites in the structure's order.", "The remaining notes are on the crystal's structure and ground state.", "The gap in r²SCAN is typically 20 to 30% too narrow, by our tests."], "structure": {"cell": {"a": 3.951, "c": 7.899}, "sites": [["Ba", "1a", 0, 0, 0], ["Sr", "1b", 0, 0, 0.5], ["Ti", "2h", 0.5, 0.5, 0.2551], ["O", "1c", 0.5, 0.5, 0], ["O", "1d", 0.5, 0.5, 0.5], ["O", "4i", 0, 0.5, 0.2583]], "relaxed_in": "r²SCAN", "starting_structure": "a calculated one from the Alexandria database"}, "values": {"sites": {"Ba": {"Vzz_1e21_V_per_m2": 0.92, "asymmetry": 0.0, "isotope": "137Ba", "quadrupole_coupling_size_MHz": 5.26, "highest_NQR_line_MHz": 2.63}, "Sr": {"Vzz_1e21_V_per_m2": -0.43, "asymmetry": 0.0, "isotope": "87Sr", "quadrupole_coupling_size_MHz": 3.15, "highest_NQR_line_MHz": 0.525}, "Ti": {"Vzz_1e21_V_per_m2": -0.083, "asymmetry": 0.0, "Vzz_axis": "along c (towards a neighbouring O)", "isotope": "49Ti", "quadrupole_coupling_size_MHz": 0.495, "highest_NQR_line_MHz": 0.106}, "O1": {"Vzz_1e21_V_per_m2": 2.62, "asymmetry": 0.0, "isotope": "17O", "quadrupole_coupling_size_MHz": 1.62, "highest_NQR_line_MHz": 0.487}, "O2": {"Vzz_1e21_V_per_m2": 2.03, "asymmetry": 0.0, "isotope": "17O", "quadrupole_coupling_size_MHz": 1.26, "highest_NQR_line_MHz": 0.377}, "O3": {"Vzz_1e21_V_per_m2": 2.27, "asymmetry": 0.01, "isotope": "17O", "quadrupole_coupling_size_MHz": 1.41, "highest_NQR_line_MHz": 0.422}}}, "ground_state": {"method": "r²SCAN", "program": "dft", "energy_above_hull_meV_per_atom": 5, "magnetic_order": "none"}, "run_times": {"this_property": ["r²SCAN single point with electric field gradients (10 atoms, 294 k-points): 6 s on 4 vCPUs (AMD EPYC)."]}}